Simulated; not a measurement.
{"formula": "Cs4PbBr6", "space_group": "R-3c", "property": "the electronic and static permittivities, Born charges and optical vibrations at Γ", "method": {"name": "the dielectric response, starting from the crystal as relaxed in r²SCAN", "program": "our DFT code", "run_in": "r²SCAN", "as_run": ["Our DFT code calculated the response to a field and the vibrations at Γ by perturbation theory in r²SCAN, for the relaxed crystal."], "by_quantity": ["birefringence: r²SCAN, of the electrons alone, at long wavelengths; in size", "refractive index: r²SCAN, of the electrons alone, at long wavelengths"], "in_general": "Perturbation theory gives the electronic permittivity and, except in most magnets, the Born charges. Where it can't take the ground state's functional, another stands in. Harmonic vibrations give the ions' part. Against measurements, r²SCAN's electronic permittivity was typically 5% off (HSE06's 2%), at worst 31% high or 66% low, and the top frequency 3%. Across 120 crystals, r²SCAN's static permittivity was typically 4% off below 20, and 21% above. Our DFT code gives the electrons' response and force constants. A repeat uses VASP. Our own scripts take slopes where runs give only forces or Berry phases, impose symmetry and sum rules, find the modes, and apply Gonze and Lee's formulas."}, "notes": ["Our DFT code calculated the response to a field and the vibrations at Γ by perturbation theory in r²SCAN, for the relaxed crystal."], "values": {"electronic_permittivity": 2.92, "static_permittivity": 7.7, "refractive_index": 1.707, "birefringence": 0.011, "lowest_optical_vibration_at_Γ_in_cm⁻¹": 20, "highest_vibration_at_Γ_without_the_longitudinal_shift_in_cm⁻¹": 122, "highest_vibration_at_Γ_with_the_longitudinal_shift_in_cm⁻¹": 126}, "structure": {"cell": {"a": 13.834, "c": 17.432}, "sites": [["Cs", "6a", 0, 0, 0.25], ["Cs", "18e", 0.3759, 0, 0.25], ["Pb", "6b", 0, 0, 0], ["Br", "36f", 0.0288, 0.1922, 0.3987]], "relaxed_in": "r²SCAN", "starting_structure": "a measured one from the Crystallography Open Database"}, "notes_on_the_results": {"notes": ["Electronic permittivity ε∞, with the ions held: 2.90 in the plane of a and b and 2.94 along c, with a mean of 2.92. Well below the gap and above the vibrations, the mean gives a refractive index of 1.707, and the birefringence is 0.011, with the higher index for a field along c.", "Born charges in e, as means over directions: Cs1 +1.22 (principal values +0.95, +0.95 and +1.75), Cs2 +1.28 (principal values +1.08, +1.23 and +1.55), Pb +3.00, Br −1.35 (principal values −2.08, −1.00 and −0.96).", "Static permittivity, with the ions free and the cell held: 7.66 in the plane of a and b and 7.80 along c, with a mean of 7.71. Of the 4.79 that the ions add to the mean, 1.10 comes from the vibration at 83 cm⁻¹ (kinetic energy 57% Br, 24% Pb and 19% Cs), 1.07 from that at 87 cm⁻¹ (46% Br and 46% Pb) and 0.89 from that at 65 cm⁻¹ (62% Br and 30% Cs). The lowest vibration that adds 0.1 or more is at 38 cm⁻¹ (62% Cs and 28% Br), and adds 0.12. The polar vibrations' mean frequency, weighted by what each adds and taken over inverse squares, is 64 cm⁻¹.", "Optical vibrations at Γ, without the longitudinal shift, run from 20 to 122 cm⁻¹, and number 63. The lowest one's kinetic energy is 66% Cs and 34% Br, and the highest one's 100% Br. With the field that a long polar wave brings, the highest frequency in any direction is 126 cm⁻¹, and that vibration's kinetic energy is 60% Br, 25% Pb and 16% Cs."]}, "run_times": {"this_calculation": ["Our DFT code, r²SCAN DFPT Γ-point phonons, permittivity and Born charges with their ground state (22 atoms, 3×3×3 k-mesh, 3×3×3 k-mesh for the density and further k-points of its own for the field's response): 2.6 min on 16 vCPUs (AMD EPYC)."]}}